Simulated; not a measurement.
{"formula": "ScFeIr", "space_group": "Imma", "property": "relaxed structure and formation energy", "method": {"name": "r²SCAN", "program": "dft", "known_error": "On magnetic metals in our tests, it missed measured formation enthalpies by 0.08 eV per atom and volumes by 2% on average. Its competing phases and elements may have used any of our builds. Put on one zero, their energies agreed within 0.13 meV per atom in nine of ten, but about one magnetic run in fifty ended in another state."}, "notes": ["A learned potential took the relaxation's first steps, and DFT finished it. No distortion of lower symmetry was looked for, except any that an order of spins or orbitals brings, so the crystal may be unstable against one.", "The values with spin–orbit coupling rest on a further run, with no atom moved and the spins started along c. All the others leave it out.", "The hull is built from a list of measured and predicted phases of these elements, in the same method. Most of those were relaxed by a learned potential and then loosely by DFT, which in a few left the potential's cell as it was.", "In our tests the cohesive energies of 22 transition metals missed by 0.4 eV per atom on average, and a compound carries its elements' errors in proportion.", "The states at the Fermi level are averaged over about 0.1 eV.", "The formation energy is relative to hcp Sc (ferromagnetic in r²SCAN, unlike the real metal; the moments lower that metal by about 40 meV per Sc atom), ferromagnetic bcc Fe and fcc Ir.", "Our list of phases has no other structure of this formula, so none was compared.", "r²SCAN puts the magnetic metals Cr, Fe and Co too low in energy beside many of their compounds, so one that has been made can seem unstable, most of all where that element is among its competing phases. In our tests, the formation energies of CoSb, Co₂P, Zr₂Co, HfCo₂, FeGe, FeSi and Cr₃Si lay about 0.1 to 0.2 eV per atom above measured ones, but those of Pt's alloys with Cr or Fe (CrPt₃, FePt, FePt₃ and Fe₃Pt) lay about as far below.", "r²SCAN can give a metal moments that are too large, or that the real one lacks, and can choose the wrong order."], "values": {"formation_energy_eV_per_atom": -0.672, "energy_above_hull_meV_per_atom": 76, "cohesive_energy_eV_per_atom": 5.94, "band_gap_eV": 0.0, "states_at_fermi_level_per_eV_per_atom": 0.54, "unenhanced_sommerfeld_coefficient_mJ_per_K2_per_mol_of_atoms": 1.28, "density_g_per_cm3": 10.36, "volume_Å3_per_atom": 15.65, "magnetic_order": "ferromagnetic", "kind_of_order_is_decided_in_this_method": true, "net_moment_μB_per_formula_unit": 2.55, "formation_energy_with_spin_orbit_eV_per_atom": -0.675, "band_gap_with_spin_orbit_eV": 0.0, "states_at_fermi_level_with_spin_orbit_per_eV_per_atom": 0.59, "dimensions_of_bonding": 3, "is_polar": false, "nearest_neighbours_Å": {"Fe–Fe": 2.45, "Fe–Ir": 2.54, "Sc–Fe": 2.91}, "neighbours": {"Sc": "6 Fe (2 at 2.91 and 4 at 3.11 Å), 6 Ir (4 at 2.94 and 2 at 2.98 Å) and 4 Sc (2 at 3.03 and 2 at 3.23 Å)", "Fe": "2 Fe at 2.45 Å, 4 Ir at 2.54 Å and 6 Sc (2 at 2.91 and 4 at 3.11 Å) [icosahedron]", "Ir": "4 Fe at 2.54 Å, 2 Ir at 2.71 Å and 6 Sc (4 at 2.94 and 2 at 2.98 Å) [icosahedron]"}, "lowest_mixture_of_other_formulas": [{"formula": "ScIr", "space_group": "Pm-3m", "share_of_atoms": 0.667, "formation_energy_eV_per_atom": -1.122, "structure_is_from": "the Materials Project"}, {"formula": "Fe", "share_of_atoms": 0.333}], "energy_above_that_mixture_meV_per_atom": 76}, "structure": {"cell": {"a": 4.904, "b": 5.428, "c": 7.056}, "sites": [["Sc", "4e", 0, 0.25, 0.6241], ["Fe", "4c", 0.25, 0.25, 0.25], ["Ir", "4a", 0, 0, 0]], "relaxed_in": "r²SCAN", "before_relaxation": {"source": "a calculated one from the Alexandria database", "space_group": "Imma", "cell": {"a": 4.858, "b": 5.401, "c": 7.129}, "sites": [["Sc", "4e", 0, 0.25, 0.6211], ["Fe", "4c", 0.25, 0.25, 0.25], ["Ir", "4a", 0, 0, 0]]}}, "run_times": {"relaxation_and_ground_state": ["The learned potential PET-OMat, first guess at the structure, which DFT may not use (6 atoms): 9 s on 4 vCPUs (AMD EPYC).", "r²SCAN single point, 6 runs (6 atoms): from 8 s (5×5×5 k-mesh, spin-polarised) to 23 s (10×10×10 k-mesh, spin-polarised) on 4 vCPUs (AMD EPYC), summing to 86 s.", "r²SCAN single point, 12 runs (spin-polarised): from 9 s (12 atoms, 256 k-points, light settings) to 65 s (24 atoms, 256 k-points) on 16 vCPUs (AMD EPYC), summing to 4.3 min.", "r²SCAN relaxation, 4 runs (spin-polarised): from 9 s (6 atoms, 400 k-points, 6 steps) to 62 s (24 atoms, 120 k-points, 5 steps) on 16 vCPUs (AMD EPYC), summing to 2.5 min.", "r²SCAN single point with band energies (6 atoms, 1,024 k-points, bands at 348 k-points, spin-polarised): 19 s on 16 vCPUs (AMD EPYC).", "r²SCAN single point with density of states (6 atoms, 192 k-points, 1,536-point k-mesh for the density of states, spin-polarised): 11 s on 16 vCPUs (AMD EPYC).", "r²SCAN+SOC single point with density of states (6 atoms, 192 k-points, 1,536-point k-mesh for the density of states): 20 s on 16 vCPUs (AMD EPYC).", "Together these used 2.1 vCPU-hours."]}}